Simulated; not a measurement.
{"formula": "Cd(NH3)2F2", "space_group": "C2/m", "property": "orbital make-up of the electronic states", "method": {"name": "r²SCAN+rVV10, with Löwdin's projections of the states", "program": "our DFT code", "known_error": "In our tests on 61 crystals, our DFT code and VASP agreed within 0.05 eV on a centre and 1 point on a share nine times in ten, but another choice of orbitals often changes a share by 10 to 60% of itself, and typically moves a centre by 0.1 eV, or by 0.3 for an early metal's d and 0.7 for a metal's p."}, "notes": ["Our DFT code projects the states on free atoms' orbitals, made orthogonal by Löwdin's method, and our own script averages over energy, so counts and shares are approximate.", "A shell's centre is the mean energy of the middle 80% of its filled states, over all its element's atoms, and its marks are the means around their 10% and 90% points. Its count includes its share of the bonds, so a formally empty shell has one too.", "What a shell has below the lowest energy that is counted, as in the 2s bands of N, O and F, is left out, so its count can be short.", "In our tests against measurement (in arXiv:1505.05245 and arXiv:2007.11150), r²SCAN put the d states of Zn and Cd 1.6 to 3.2 eV too high.", "Energies are from the valence-band top, and states are counted down to −12 eV, or −17 for Cd 4d. A shell may have gaps between its marks, so its centre is a mean and needn't be a level. Weight in a distant band can pull a mark far out, and the centre too.", "The shares of the highest filled and the lowest empty state are means over any states that are degenerate with them. Those within 0.3 eV can differ, since a flatter band nearby can outweigh that state.", "The remaining notes are on the crystal's structure and ground state.", "The gap in r²SCAN+rVV10 is typically 20 to 30% too narrow, by our tests."], "caution": "Some of these results are doubtful; see the notes after them.", "values": {"filled_shells": {"Cd 4d": {"electrons_per_atom": 10.0, "centre_eV": -5.71, "lower_mark_eV": -6.4, "upper_mark_eV": -3.8}, "N 2p": {"electrons_per_atom": 4.4, "centre_eV": -4.61, "lower_mark_eV": -6.7, "upper_mark_eV": -0.9}, "H 1s": {"electrons_per_atom": 0.4, "centre_eV": -6.02, "lower_mark_eV": -6.8, "upper_mark_eV": -4.8}, "F 2p": {"electrons_per_atom": 5.8, "centre_eV": -2.28, "lower_mark_eV": -4.4, "upper_mark_eV": -1.2}}, "shares_within_0.3_eV_of_the_valence_band_top_percent": {"N 2p": 48, "F 2p": 30, "Cd 4d": 15, "H 1s": 1, "the rest": 6}, "shares_within_0.3_eV_of_the_conduction_band_bottom_percent": {"H 1s": 23, "N 2p": 3, "F 2p": 2, "Cd 4d": 1, "the rest": 72}, "shares_of_the_highest_filled_state_percent": {"N 2p": 49, "F 2p": 29, "Cd 4d": 15, "H 1s": 1, "the rest": 6}, "shares_of_the_lowest_empty_state_percent": {"H 1s": 23, "N 2p": 2, "F 2p": 1, "Cd 4d": 1, "the rest": 74}}, "structure": {"cell": {"a": 7.749, "b": 6.972, "c": 3.497, "beta": 97.49}, "sites": [["Cd", "2a", 0, 0, 0], ["N", "4i", 0.2926, 0, 0.0618], ["H", "4i", 0.3333, 0, 0.7976], ["H", "8j", 0.1505, 0.3828, 0.7956], ["F", "4h", 0, 0.2174, 0.5]], "relaxed_in": "r²SCAN+rVV10", "starting_structure": "a guess, made by putting other elements into another crystal's structure, and relaxing or resizing it with learned potentials"}, "ground_state": {"method": "r²SCAN+rVV10", "program": "our DFT code", "energy_above_hull_meV_per_atom": 0, "magnetic_order": "none"}, "notes_on_the_results": {"notes": ["The rest of the states lies in shells that aren't named, such as most elements' outer s, or in no orbital, as between the atoms. At the conduction-band bottom it is so large that the named shells are a poor description. Most metals' empty p shells aren't projected on, so their neighbours' counts and shares take in part of that weight."]}, "run_times": {"this_property": ["Our DFT code, r²SCAN+rVV10 single point with density of states (11 atoms, 175 k-points, 1,936-point k-mesh for the density of states): 15 s on 16 vCPUs (Intel Xeon)."]}}